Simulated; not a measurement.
{"formula": "TiMo2Ge6", "space_group": "C222", "property": "plasma frequency and Fermi velocity", "method": {"name": "r²SCAN", "program": "The DFT code and BoltzTraP2 26.3.1", "known_error": "In our tests on 28 metals, its plasma frequencies missed the measured ones by 13% in the median and were mostly too high, most of all in the magnets Fe and FeSn, at 1.7 and 2.6 times the measured."}, "notes": ["BoltzTraP2 interpolated the bands from 248 irreducible k-points. The sums over the Fermi surface are at 300 K, without spin–orbit coupling. The plasma frequency is Drude's, unscreened. All electrons are taken to have one mean free path λ, which isn't calculated. Correlations that make electrons heavier are left out."], "values": {"plasma_frequency_eV": 1.95, "rms_fermi_velocity_1e5_m_per_s": 2.62, "resistivity_times_mean_free_path_1e-16_ohm_m2": 37.5, "lowest_plasma_frequency_eV": 1.94, "highest_plasma_frequency_eV": 1.95, "resistivity_times_mean_free_path_along_best_axis_1e-16_ohm_m2": 34.8, "resistivity_times_mean_free_path_along_worst_axis_1e-16_ohm_m2": 41.2}, "structure": {"cell": {"a": 4.897, "b": 8.425, "c": 6.66}, "sites": [["Ti", "2a", 0, 0, 0], ["Mo", "4k", 0.25, 0.25, 0.6699], ["Ge", "4g", 0, 0.3394, 0], ["Ge", "8l", 0.2512, 0.0846, 0.3331]], "relaxed_in": "r²SCAN", "starting_structure": "a calculated one, made by putting other elements into a structure from the Materials Project or the Crystallography Open Database and relaxing it with the learned potential PET-OMat"}, "ground_state": {"method": "r²SCAN", "program": "dft", "energy_above_hull_meV_per_atom": 68, "magnetic_order": "none"}, "notes_on_the_results": {"notes": ["The plasma frequency is 1.95 eV along b, 1.95 along a and 1.94 along c, with a root mean square of 1.95. On their own k-mesh, these sums have 0.32 states per eV and atom at the Fermi level.", "The resistivity times λ is 34.8 × 10⁻¹⁶ Ω m² along a, 37.0 along b and 41.2 along c, with a harmonic mean of 37.5."]}, "run_times": {"this_property": ["r²SCAN single point with band energies (9 atoms, 320 k-points, bands at 111 k-points): 29 s on 4 vCPUs (AMD EPYC).", "r²SCAN single point with band energies, 2 runs (9 atoms, 320 k-points): 14 s (bands at 248 k-points) and 20 s (bands at 320 k-points) on 16 vCPUs (AMD EPYC).", "BoltzTraP2, band interpolation and Boltzmann transport, 2 runs (9 atoms, 4 bands): 4 s (111 irreducible k-points) and 4 s (248 irreducible k-points) on 4 vCPUs (AMD EPYC).", "Together these used 12 vCPU-minutes."]}}